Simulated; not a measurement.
{"formula": "Y3IrO7", "space_group": "Cmcm", "property": "altermagnetism and spin splitting", "method": {"name": "r²SCAN", "program": "dft", "known_error": "Its classing of a given order agreed with a second analysis for all 137 antiferromagnets in our tests, so it is as sure as the calculated order and structure."}, "notes": ["The values leave out spin–orbit coupling.", "The remaining notes are on the crystal's structure and ground state.", "The magnetic orders were compared without spin–orbit coupling, which is strong on Ir, and can change which is lowest.", "r²SCAN can choose the wrong magnetic order, or give one to a crystal that really has none."], "caution": "The crystal's structure or ground state is in some doubt; see the notes after the results.", "structure": {"cell": {"a": 7.414, "b": 10.44, "c": 7.356}, "sites": [["Y", "4a", 0, 0, 0], ["Y", "8g", 0.2339, 0.2663, 0.25], ["Ir", "4b", 0, 0.5, 0], ["O", "4c", 0, 0.1365, 0.25], ["O", "4c", 0, 0.4286, 0.25], ["O", "4c", 0, 0.8685, 0.25], ["O", "16h", 0.1974, 0.3771, 0.5275]], "relaxed_in": "r²SCAN", "starting_structure": "a calculated one from the Alexandria database"}, "values": {"is_altermagnet": false, "largest_spin_moment_within_a_sphere_μB": 0.86, "best_other_order_less_best_altermagnet_meV_per_magnetic_atom": -4.0}, "ground_state": {"method": "r²SCAN", "program": "dft", "energy_above_hull_meV_per_atom": 0, "magnetic_order": "antiferromagnetic"}, "notes_on_the_results": {"notes": ["In the calculated order, spins are opposed in all of the Ir–Ir pairs at 3.68 Å. The real crystal's pattern can be another.", "It isn't an altermagnet, since a translation takes one spin's atoms to the other's, which makes the two spins' bands the same at every k-point. Of the orders that were searched, the best altermagnet lies 4 meV per Ir higher. That compares the best order of each sort on the structure and k-points of the search's rougher runs, and so leaves out what each gains by relaxing.", "The remaining notes are on the crystal's structure and ground state.", "The crystal's relaxation began in space group C222_1 with 22 atoms in the primitive cell, and ended within 0.03 Å of the higher symmetry of space group Cmcm.", "Learned potentials relaxed some other structures of this formula and put them higher, and DFT didn't calculate them, so one may still be lower.", "In its magnetic order, a distortion strains the crystal by up to 0.6% and shifts atoms by up to 0.04 Å, which is averaged out in the structure that is given.", "Without a U, the gap in r²SCAN of a compound with moments on an open d shell can be several times too narrow.", "By the formula's charges, its Ir has four 5d electrons, and in an octahedron spin–orbit coupling usually leaves such an ion with no moment (J = 0). So the real crystal may well have no moments on Ir, and no order of them. In our tests K₂OsBr₆ and Ba₂YIrO₆ kept their moments even with the coupling, though both are really non-magnetic (Warzanowski et al., doi:10.1103/PhysRevB.108.125120, 2023; and Hammerath et al., arXiv:1707.06027, 2017)."]}}